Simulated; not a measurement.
{"formula": "LiCoO2", "space_group": "R-3m", "property": "relaxed structure and ground state", "method": {"name": "RPBE", "program": "dft", "in_general": "The crystal is relaxed with density functional theory in a plane-wave PAW code, using RPBE, a GGA functional, with spin. DFT starts from a learned potential's guess (PET-MAD or PET-OMat) where that lies near the starting structure, and from the starting structure too where the guess goes far. A few collinear magnetic orders are tried wherever a moment survives, and the relaxation keeps the starting symmetry unless such an order lowers it. All this is at 0 K, for perfectly ordered crystals, without zero-point energy, spin–orbit coupling, a Hubbard U or long-range dispersion forces."}, "structure": {"cell": {"a": 2.875, "c": 14.234}, "sites": [["Li", "3a", 0, 0, 0], ["Co", "3b", 0, 0, 0.5], ["O", "6c", 0, 0, 0.2386]], "relaxed_in": "RPBE", "starting_structure": "a measured one from the Crystallography Open Database", "before_relaxation": {"space_group": "R-3m", "cell": {"a": 2.815, "c": 14.052}, "sites": [["Li", "3a", 0, 0, 0], ["Co", "3b", 0, 0, 0.5], ["O", "6c", 0, 0, 0.2397]]}}, "values": {"volume_Å3_per_atom": 8.49, "density_g_per_cm3": 4.79, "formation_energy_eV_per_atom": -1.332, "band_gap_eV": 1.03, "least_direct_gap_eV": 1.07, "magnetic_order": "none"}, "measured": ["Measured at 298 K: a = 2.815 Å and c = 14.052 Å (Lin et al., Crystal Growth & Design, 2012; COD 4505482). The relaxed volume is 5.7% larger. In the measured cell, the relaxed fractional coordinates put every atom within 0.02 Å of its measured place."], "notes_on_the_results": {"notes": ["Relaxed LiCoO₂: space group R-3m, 4 atoms in the primitive cell, 8.49 Å³ per atom, 4.79 g/cm³", "Neighbours: Li has 6 O at 2.14 Å [LiO₆ octahedron, angles 84 to 96°]. Co has 6 O at 1.95 Å [CoO₆ octahedron, angles 85 to 95°]. O has 3 Co at 1.95 Å and 3 Li at 2.14 Å. The shortest Li–Li distance is 2.87 Å, Co–Co 2.87 Å and Li–Co 2.90 Å.", "Formation energy: −1.332 eV per atom, from bcc Li (space group Im-3m), ferromagnetic hcp Co (space group P6_3/mmc) and O₂ molecules.", "Magnetism: no moments. No lower state came from starting with parallel or opposed spins.", "Band gap (RPBE): 1.03 eV, indirect, from a point near k = (0.19, 0, 1.19) to a point near k = (0.28, 0, 1.1). At their nearest, the two edges' k-points lie 0.22 Å⁻¹ apart. The least direct gap is 1.07 eV, at a point near k = (0.26, 0, 1.09). Here k is in the reciprocal axes of the conventional cell."]}, "run_times": {"this_calculation": ["RPBE single point, 8 runs: from 1 s (4 atoms, 196 k-points, light settings) to 50 s (8 atoms, 250 k-points, spin-polarised, light settings) on 4 vCPUs (Intel Xeon), summing to 2.6 min.", "RPBE relaxation (4 atoms, 256 k-points, 8 steps): 4 s on 4 vCPUs (Intel Xeon).", "RPBE single point with band energies, 3 runs (4 atoms, 256 k-points): from 1 s (bands at 23 k-points) to 2 s (bands at 11 k-points) on 4 vCPUs (Intel Xeon), summing to 5 s.", "Together these used 11 vCPU-minutes."]}}